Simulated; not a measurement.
{"formula": "FeRh9Zn2", "space_group": "P4/mmm", "property": "relaxed structure and formation energy", "method": {"name": "r²SCAN", "program": "dft", "known_error": "On magnetic metals in our tests, it missed measured formation enthalpies by 0.08 eV per atom and volumes by 2% on average. Its competing phases and elements may have used any of our builds. Put on one zero, their energies agreed within 0.13 meV per atom in nine of ten, but about one magnetic run in fifty ended in another state."}, "notes": ["A learned potential took the relaxation's first steps, and DFT finished it. No distortion of lower symmetry was looked for, except any that an order of spins or orbitals brings, so the crystal may be unstable against one.", "The hull is built from a list of measured and predicted phases of these elements, in the same method. Most of those were relaxed by a learned potential and then loosely by DFT, which in a few left the potential's cell as it was.", "In our tests the cohesive energies of 22 transition metals missed by 0.4 eV per atom on average, and a compound carries its elements' errors in proportion.", "The states at the Fermi level are averaged over about 0.1 eV.", "A label such as Rh1 counts that element's sites, in the structure's order.", "The formation energy is relative to ferromagnetic bcc Fe, fcc Rh and hcp Zn.", "Our list of phases has no other structure of this formula, so none was compared.", "r²SCAN puts the magnetic metals Cr, Fe and Co too low in energy beside many of their compounds, so one that has been made can seem unstable, most of all where that element is among its competing phases. In our tests, the formation energies of CoSb, Co₂P, Zr₂Co, HfCo₂, FeGe, FeSi and Cr₃Si lay about 0.1 to 0.2 eV per atom above measured ones, but those of Pt's alloys with Cr or Fe (CrPt₃, FePt, FePt₃ and Fe₃Pt) lay about as far below.", "r²SCAN can give a metal moments that are too large, or that the real one lacks, and can choose the wrong order."], "caution": "Some of these results are doubtful; see the notes after them.", "values": {"formation_energy_eV_per_atom": -0.126, "energy_above_hull_meV_per_atom": 80, "cohesive_energy_eV_per_atom": 4.84, "band_gap_eV": 0.0, "states_at_fermi_level_per_eV_per_atom": 1.0, "unenhanced_sommerfeld_coefficient_mJ_per_K2_per_mol_of_atoms": 2.35, "density_g_per_cm3": 11.33, "volume_Å3_per_atom": 13.59, "magnetic_order": "ferromagnetic", "kind_of_order_is_decided_in_this_method": false, "net_moment_μB_per_formula_unit": 4.84, "dimensions_of_bonding": 3, "is_polar": false, "nearest_neighbours_Å": {"Fe–Rh": 2.66, "Rh–Rh": 2.66, "Rh–Zn": 2.68}, "neighbours": {"Fe": "12 Rh (8 at 2.66 and 4 at 2.68 Å) [cuboctahedron]", "Rh1": "8 Rh at 2.66 Å and 4 Fe at 2.68 Å [cuboctahedron]", "Rh2": "8 Rh (4 at 2.68 and 4 at 2.69 Å) and 4 Zn at 2.68 Å [cuboctahedron]", "Rh3": "4 Zn at 2.68 Å and 8 Rh at 2.69 Å [cuboctahedron]", "Rh4": "2 Fe at 2.66 Å, 8 Rh (2 at 2.66, 4 at 2.68 and 2 at 2.69 Å) and 2 Zn at 2.70 Å [cuboctahedron]", "Zn": "12 Rh (8 at 2.68 and 4 at 2.70 Å) [cuboctahedron]"}, "shortest_distances_of_other_pairs_Å": {"Fe–Zn": 3.78, "Fe–Fe": 3.79, "Zn–Zn": 3.79}, "lowest_mixture_of_other_formulas": [{"formula": "Rh", "share_of_atoms": 0.5}, {"formula": "FeRh2Zn", "space_group": "Fm-3m", "share_of_atoms": 0.333, "formation_energy_eV_per_atom": -0.398, "structure_is_from": "the Materials Project"}, {"formula": "RhZn", "space_group": "Pm-3m", "share_of_atoms": 0.167, "formation_energy_eV_per_atom": -0.436, "structure_is_from": "the Materials Project"}], "energy_above_that_mixture_meV_per_atom": 80}, "structure": {"cell": {"a": 3.789, "c": 11.36}, "sites": [["Fe", "1a", 0, 0, 0], ["Rh", "1c", 0.5, 0.5, 0], ["Rh", "2e", 0, 0.5, 0.5], ["Rh", "2h", 0.5, 0.5, 0.3321], ["Rh", "4i", 0, 0.5, 0.1643], ["Zn", "2g", 0, 0, 0.3332]], "relaxed_in": "r²SCAN", "before_relaxation": {"source": "a calculated one from the Alexandria database", "space_group": "P4/mmm", "cell": {"a": 3.824, "c": 11.494}, "sites": [["Fe", "1a", 0, 0, 0], ["Rh", "1c", 0.5, 0.5, 0], ["Rh", "2e", 0, 0.5, 0.5], ["Rh", "2h", 0.5, 0.5, 0.3318], ["Rh", "4i", 0, 0.5, 0.1632], ["Zn", "2g", 0, 0, 0.3326]]}}, "notes_on_the_results": {"notes": ["The magnetic order is undecided, since the lowest states are too close to rank with confidence."]}, "run_times": {"relaxation_and_ground_state": ["The learned potential PET-OMat, first guess at the structure, which DFT may not use (12 atoms): 10 s on 4 vCPUs (AMD EPYC).", "r²SCAN single point, 7 runs (12 atoms): from 12 s (243 k-points, light settings) to 45 s (50 k-points, spin-polarised) on 4 vCPUs (Intel Xeon), summing to 2.9 min.", "r²SCAN single point, 10 runs (spin-polarised): from 8 s (24 atoms, 100 k-points, light settings) to 6.2 min (48 atoms, 256 k-points) on 16 vCPUs, summing to 11 min.", "r²SCAN relaxation, 6 runs (spin-polarised): from 10 s (12 atoms, 256 k-points, 5 steps) to 7.2 min (48 atoms, 256 k-points, 4 steps) on 16 vCPUs, summing to 13 min.", "r²SCAN single point with band energies (12 atoms, 1,024 k-points, bands at 126 k-points, spin-polarised): 25 s on 16 vCPUs (AMD EPYC).", "Together these used 6.6 vCPU-hours."]}}